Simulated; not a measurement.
{"formula": "TiC", "space_group": "Fm-3m", "property": "dilute substitutional solute", "of": {"solute": "O", "on_the_site_of": "C"}, "method": {"name": "r²SCAN supercell, relaxed in a fixed cell and corrected for its strain", "program": "dft", "known_error": "In pure non-magnetic metals, plain r²SCAN missed 22 measured heats of solution by 0.13 eV on average and up to 0.5, 32 changes of volume by 0.6 Å³ and up to 3.8, with transition metals' the worst, and 18 bindings with a vacancy by 0.07 eV and up to 0.2, and all three heats at saturation were 0.3 to 0.7 eV too high; no compound was checked."}, "notes": ["One atom of O took the place of one of C in a supercell of 72 atoms that repeats every 9.7 Å, and the atoms were relaxed in the fixed cell.", "No site between the atoms was calculated. Each relaxation kept its starting symmetry, so a lower form with less would have been missed. Zero-point motion and the entropy of vibrations are left out."], "structure": {"cell": {"a": 4.328}, "sites": [["Ti", "4a", 0, 0, 0], ["C", "4b", 0.5, 0.5, 0.5]], "relaxed_in": "r²SCAN", "starting_structure": "a measured one from the Crystallography Open Database"}, "values": {"replaces": "C", "heat_of_solution_from_its_element_eV": -5.59, "chemical_potential_of_the_replaced_atom_for_that_heat_from_its_element_eV": -0.93, "heat_of_solution_at_saturation_eV": -0.3, "change_of_volume_Å3_per_solute_atom": -0.8, "strongest_binding_with_a_neighbouring_vacancy_that_is_not_rare_at_that_chemical_potential_eV": -0.12, "that_vacancy_is_of": "C"}, "ground_state": {"method": "r²SCAN", "program": "dft", "energy_above_hull_meV_per_atom": 0, "magnetic_order": "none"}, "notes_on_the_results": {"notes": ["Its heat of solution on C is −5.59 eV, counted from O₂ molecules, so dissolving it gives off heat. That is for the growth of the host that favours the solute most, with a chemical potential, counted from the element at 0 K, of −0.93 eV for C, in equilibrium with solid Ti₆C₅ from Alexandria. At saturation the heat on C is −0.30 eV, with chemical potentials, counted from the elements at 0 K, of −4.35 eV for O and 0.00 eV for C, in equilibrium with solid Ti₆C₅O (structure by analogy). That heat depends on how stable solid Ti₆C₅O really is, for which only a predicted structure was used. With little or no cost even then, it may dissolve far beyond the dilute limit, or form a compound that isn't listed. The other elements' sites weren't calculated, and may be cheaper.", "Relaxing moves the nearest atoms: 6 Ti by 0.05 Å outwards on average. By the cell's stress and the host's bulk modulus, each atom of O would shrink the crystal by 0.8 Å³, or 8% of a mean atom's volume. No moment was put on the solute.", "Its binding energy with a vacancy of C at 3.06 Å is −0.12 eV, so they repel. There the O, which is on C, moves 0.02 Å towards the empty site. With other neighbours it is 1.36 eV for Ti at 2.16 Å. Each is counted from the solute and the vacancy in cells of their own, with every cell corrected for its strain. A lone vacancy takes −0.22 eV on C and 8.36 eV on Ti, in the growth for which the heat of solution is given. A kind that takes over 0.3 eV more than the cheapest is rare, and its binding doesn't count."]}, "run_times": {"this_property": ["Choice of a supercell: 4 s on 16 vCPUs (Intel Xeon).", "r²SCAN single point, 3 runs (2 atoms, 7,776 k-points): 40 to 48 s each on 4 vCPUs, summing to 2.3 min.", "r²SCAN single point, 10 runs: from 25 s (71 atoms, 3×3×3 k-mesh, spin-polarised) to 4.8 min (71 atoms, 6×6×6 k-mesh) on 16 vCPUs (AMD EPYC), summing to 19 min.", "r²SCAN relaxation in a fixed cell, 10 runs (3×3×3 k-mesh): from 13 s (72 atoms, 4 steps) to 70 s (71 atoms, 5 steps) on 16 vCPUs (AMD EPYC), summing to 6.1 min.", "Together these used 6.8 vCPU-hours.", "Its runs, timed or not, include those on the perfect crystal, but not any shared ones behind its elements' energies and its competing phases."]}}